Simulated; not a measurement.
{"formula": "Ba2ScO3F", "space_group": "I4mm", "property": "self-trapping of a carrier as a small polaron", "of": {"carrier": "electron"}, "method": {"name": "r²SCAN supercell at one k-point, searched from several distortions in PBEsol, with the carrier's self-interaction avoided by taking its energy from an orbital of the distorted, neutral cell and its forces from a run with a twentieth of it, and corrected for the cell's size", "program": "VASP 6.6.1, with our DFT code for the permittivities, and pydefect 0.10.1 for the correction", "known_error": "In 34 cases in oxides and halides, of which only three were free holes, it agreed with measurement on whether a carrier traps itself."}, "notes": ["A starting distortion around a single atom was calculated for Ba and Sc, and for no other element.", "The remaining notes are on the crystal's structure and ground state.", "The gap in r²SCAN is typically 20 to 30% too narrow, by our tests."], "caution": "Some of these results are doubtful; see the notes after them.", "structure": {"cell": {"a": 4.148, "c": 13.523}, "sites": [["Ba", "2a", 0, 0, 0], ["Ba", "2a", 0, 0, 0.275], ["Sc", "2a", 0, 0, 0.6258], ["O", "2a", 0, 0, 0.4764], ["O", "4b", 0, 0.5, 0.1447], ["F", "2a", 0, 0, 0.8036]], "relaxed_in": "r²SCAN", "starting_structure": "a calculated one from the Materials Project"}, "values": {"trapping_energy_eV": 0.0}, "ground_state": {"method": "r²SCAN", "program": "our DFT code", "energy_above_hull_meV_per_atom": 0, "magnetic_order": "none"}, "notes_on_the_results": {"notes": ["The supercell has 63 atoms, and its images lie 11.1 Å apart. In that cell, at one mean-value k-point, away from Γ, VASP relaxed four starting distortions with PBEsol, and then with r²SCAN the lowest that stayed localised and the likeliest that didn't. In r²SCAN, at that k-point, the undistorted cell's lowest empty orbital is 91% on Ba and 6% on O, counting only what lies within spheres about the atoms, which would miss much of it if it is s-like. The electron's level is the energy of the lowest empty orbital of the distorted, neutral cell.", "A localised electron is only metastable, and costs 0.04 eV more than a free one at the conduction-band bottom. So the trapping energy is given as 0, though that cost is within this method's error. Its level lies 1.22 eV below that edge, and the distortion costs 1.26 eV.", "20% of its orbital is on one Ba, with 56% in all on three more Ba nearby. The first Ba's 5 bonds to O, of 2.72 Å, change by between −0.03 and +0.19 Å, and its 4 bonds to F, of 2.96 Å, lengthen by between 0.04 and 0.12 Å.", "These energies already include pydefect's correction for the cell's small size, mostly for the ions' polarisation beyond it. It lowers the electron's energy by 0.43 eV and deepens its level by 0.84 eV, but those parts depend on the supercell, and only the totals belong to the crystal. The correction uses a high-frequency permittivity of 3.6 to 3.7 by axis, and a static permittivity of 12 to 21 by axis.", "Another form of this crystal is 4 meV per atom lower, so this one may be unstable to a distortion that this supercell can't hold."]}, "run_times": {"this_property": ["Our DFT code, r²SCAN single point (7 atoms, 72 k-points): 5 s on 4 vCPUs (Intel Xeon).", "Our DFT code, r²SCAN DFPT Γ-point phonons, permittivity and Born charges with their ground state (7 atoms, 72 k-points, further k-points of its own for the field's response): 31 s on 4 vCPUs (AMD EPYC).", "pydefect, finite-size charge corrections, 5 runs: 1 to 4 s each on 4 vCPUs (AMD EPYC), summing to 15 s."]}}